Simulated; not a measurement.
{"formula": "Ba5IrIn", "space_group": "C2/c", "property": "electric field gradients and quadrupole couplings", "method": {"name": "r²SCAN", "program": "dft", "known_error": "These runs use the DFT code's usual PAW data, as the ground state did."}, "notes": ["The gradients are for atoms at rest. Vzz is the tensor's principal value of largest size. A coupling is the size of eQVzz/h, for the isotope's tabulated quadrupole moment Q (Stone, IAEA, INDC(NDS)-0833, 2021). A site's number counts its element's sites in the structure's order.", "Spin–orbit coupling is left out, which can move the gradients at and beside Ir and In. In our tests it moved some heavy elements' by next to nothing, and Bi's in Bi₂Se₃ by over half.", "The gradients are those of the magnetic state, whose order, uneven filling of the orbitals or slight distortion can give a site a gradient or an asymmetry that the structure's symmetry forbids. Where it makes a site's atoms differ, the largest is given. An NQR line leaves out the hyperfine field of that order, which would split it.", "The remaining notes are on the crystal's structure and ground state.", "r²SCAN can give a metal moments that are too large, or that the real one lacks, and can choose the wrong order."], "caution": "Some of these results are doubtful; see the notes after them.", "values": {"sites": {"Ba1": {"Vzz_1e21_V_per_m2": 8.94, "asymmetry": 0.51, "isotope": "137Ba", "quadrupole_coupling_size_MHz": 51.0, "highest_NQR_line_MHz": 26.6}, "Ba2": {"Vzz_1e21_V_per_m2": 4.68, "asymmetry": 0.65, "isotope": "137Ba", "quadrupole_coupling_size_MHz": 26.7, "highest_NQR_line_MHz": 14.3}, "Ba3": {"Vzz_1e21_V_per_m2": -5.4, "asymmetry": 0.56, "isotope": "137Ba", "quadrupole_coupling_size_MHz": 30.8, "highest_NQR_line_MHz": 16.2}, "Ir": {"Vzz_1e21_V_per_m2": -9.75, "asymmetry": 0.53, "Vzz_axis": "at 79° to its shortest bond (to Ba)", "isotope": "191Ir", "quadrupole_coupling_size_MHz": 192, "highest_NQR_line_MHz": 101}, "In": {"Vzz_1e21_V_per_m2": 3.45, "asymmetry": 0.66, "isotope": "115In", "quadrupole_coupling_size_MHz": 64.4, "highest_NQR_line_MHz": 10.4}}}, "structure": {"cell": {"a": 9.634, "b": 13.455, "c": 10.885, "beta": 105.84}, "sites": [["Ba", "4e", 0, 0.0999, 0.25], ["Ba", "8f", 0.1261, 0.191, 0.6159], ["Ba", "8f", 0.1866, 0.4307, 0.9698], ["Ir", "4a", 0, 0, 0], ["In", "4e", 0, 0.3727, 0.25]], "relaxed_in": "r²SCAN", "starting_structure": "a calculated one from the Alexandria database"}, "ground_state": {"method": "r²SCAN", "program": "dft", "energy_above_hull_meV_per_atom": 51, "magnetic_order": "antiferromagnetic"}, "notes_on_the_results": {"notes": ["The gradient at Ir is less sure than the known error says.", "At Ba1, Ba2, Ba3 and In, a coarser mesh of k-points may change the gradient by up to a quarter, or by 0.04 × 10²¹ V/m² where it is small."]}, "run_times": {"this_property": ["r²SCAN single point with electric field gradients (28 atoms, 90 k-points, spin-polarised): 3.6 min on 16 vCPUs (Intel Xeon).", "r²SCAN single point with electric field gradients on a coarser k-mesh as a check (28 atoms, 40 k-points, spin-polarised): 1.8 min on 16 vCPUs (Intel Xeon).", "Together these used 86 vCPU-minutes."]}}